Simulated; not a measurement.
{"formula": "Ca9CdO10", "space_group": "C2/m", "property": "spin–orbit splittings at the band edges", "method": {"name": "r²SCAN with spin–orbit coupling", "program": "dft", "known_error": "In our tests on 11 semiconductors with no atom heavier than tellurium, r²SCAN's split-off energies were typically 5% under the measured ones (in Carrier and Wei, arXiv:cond-mat/0403409), while its gaps are usually too narrow, and its spin splittings have had only one test against measurement (Sakano et al., arXiv:1205.3005)."}, "notes": ["The bands, and so the gap, were made self-consistent with spin–orbit coupling, with no atom moved.", "The crystal has an inversion, which with time reversal keeps every level twofold, so no band's spins are split.", "Coordinates of k are in the reciprocal axes of the conventional cell.", "The remaining notes are on the crystal's structure and ground state.", "The gap in r²SCAN is typically 20 to 30% too narrow, by our tests."], "structure": {"cell": {"a": 5.859, "b": 16.909, "c": 5.859, "beta": 109.48}, "sites": [["Ca", "2a", 0, 0, 0], ["Ca", "4g", 0, 0.2006, 0], ["Ca", "4g", 0, 0.4008, 0], ["Ca", "4h", 0, 0.0994, 0.5], ["Ca", "4h", 0, 0.301, 0.5], ["Cd", "2d", 0, 0.5, 0.5], ["O", "4i", 0.2477, 0, 0.7522], ["O", "8j", 0.2481, 0.1006, 0.248], ["O", "8j", 0.2501, 0.1998, 0.75]], "relaxed_in": "r²SCAN", "starting_structure": "a guess, made by putting other elements into another crystal's structure, and relaxing or resizing it with learned potentials"}, "values": {"r²SCAN_gap_without_the_coupling_eV": 4.19, "r²SCAN_gap_with_the_coupling_eV": 4.18, "valence_top_at": "near k = (0, 0.58, 0)", "conduction_bottom_at": "Γ", "valence_spin_splitting_meV": 0, "valence_spin_splitting_coefficient_α_eV_Å": 0, "conduction_spin_splitting_meV": 0, "conduction_spin_splitting_coefficient_α_eV_Å": 0}, "ground_state": {"method": "r²SCAN", "program": "dft", "energy_above_hull_meV_per_atom": 0, "magnetic_order": "none"}, "notes_on_the_results": {"notes": ["Without the coupling, neither edge is a threefold level that lies clear of the other bands, so no split-off energy is given."]}, "run_times": {"this_property": ["r²SCAN+SOC single point with band energies (20 atoms, 40 k-points, with a search for the band edges over many further k-points): 51 s on 16 vCPUs (Intel Xeon)."]}}